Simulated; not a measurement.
{"formula": "Bi(HSeO3)(SeO3)", "space_group": "Cc", "property": "point defect", "of": {"defect": "Zr on Bi's site"}, "method": {"name": "r²SCAN+rVV10 supercell at one k-point, searched from several starting structures in PBEsol, corrected for its size, and set against HSE06's band edges", "program": "VASP 6.6.1, with our DFT code for the band edges and the permittivity, and pydefect 0.10.1 for the correction", "known_error": "Twenty donors' levels were 0.15 eV from measured ones on average, but the seven deeper than 0.1 eV were 0.4 off and the worst 1.4; formation energies were 0.5 eV off for Schottky and Frenkel pairs, nearly all in halides, and a like calculation of neutral oxygen vacancies was 0.8 eV off."}, "notes": ["Where Zr has a partly filled d or f shell, its levels are less sure, since r²SCAN misplaces such a shell.", "Places off the site weren't searched at a charge of +1, and so small an ion may lie lower at one. Only the nearest neighbours are listed, so longer bonds may be left out. In such a compound of Bi, HSE06's gap may be too wide as well as too narrow, and the levels' depths err with it. The edges' error also passes into the formation energies of charged states, and of those with a shallow or localised carrier.", "The remaining notes are on the crystal's structure and ground state.", "Without spin–orbit coupling, a wide gap in r²SCAN+rVV10 of an oxide of Bi is typically within about 10% of the measured edge of absorption.", "With spin–orbit coupling a gap in r²SCAN+rVV10 is usually too narrow, so it needn't be nearer the real one than the gap without."], "caution": "The crystal's structure or ground state is in some doubt; see the notes after the results.", "structure": {"cell": {"a": 5.483, "b": 7.547, "c": 13.939, "beta": 89.24}, "sites": [["Bi", "4a", 0, 0.1936, 0], ["H", "4a", -0.0843, 0.1082, 0.7994], ["Se", "4a", 0.456, 0.0667, 0.1404], ["Se", "4a", 0.478, 0.3081, 0.822], ["O", "4a", 0.2599, 0.2468, 0.3576], ["O", "4a", 0.2215, 0.3257, 0.6235], ["O", "4a", 0.3267, 0.3543, 0.9256], ["O", "4a", 0.2435, 0.2313, 0.1299], ["O", "4a", 0.4093, -0.0261, 0.0276], ["O", "4a", 0.5592, 0.5278, 0.789]], "relaxed_in": "r²SCAN+rVV10", "starting_structure": "a calculated one from the Materials Project"}, "values": {"host_band_gap_eV": 4.88, "stable_charges": [1, -1], "transition_levels": [{"charges": "+1/-1", "above_valence_band_eV": 2.62, "below_conduction_band_eV": 2.26}], "formation_energy_with_fermi_level_at_valence_band_top_eV": {"+1": -1.02, "0": 1.8, "-1": 4.21}, "formation_energy_with_fermi_level_in_mid_gap_eV": 1.42, "growth_for_these_energies": {"favours_the_defect": "most", "chemical_potentials_from_elements_at_0_K_eV": {"Zr": -9.45, "Bi": -2.54}, "in_equilibrium_with": ["the phases into which the crystal would decompose, in its place", "elemental Se", "solid Bi₂(SeO₃)₃ from the Materials Project", "solid Zr(SeO₃)₂ (structure by analogy)", "solid Bi(HSeO₃)(SeO₃)·2H₂O (structure by analogy)"]}, "capture_of_a_carrier": {"charge_before": 0, "captures": "electron", "zero_phonon_line_eV": 2.47, "relaxation_energy_eV": 1.17, "mean_phonon_energy_meV": 64, "huang_rhys_factor": null, "classical_barrier_to_nonradiative_capture_eV": 0.36, "emission_peak_if_radiative_eV": 1.3, "emission_width_at_300_K_eV": 0.7}}, "ground_state": {"method": "r²SCAN+rVV10", "program": "our DFT code", "energy_above_hull_meV_per_atom": 27, "magnetic_order": "none"}, "notes_on_the_results": {"notes": ["Charges from +1 to −1 were calculated, in a supercell of 120 atoms whose images lie 11.0 Å apart. There, at one k-point, VASP relaxed nine defect structures with PBEsol, and then, with r²SCAN+rVV10, the best at each charge that the defect held. A relaxation stops, often at its first step in the second functional, once it is predicted to gain under 4 meV more in the first or 8 meV in the second, and that gain is counted. One that runs out of steps may have up to 50 meV left. The size correction (after Kumagai and Oba) uses a static permittivity of 8.6 to 18.9 by axis.", "Aligned by the mean electrostatic potential, HSE06's valence-band top lies 0.50 eV below r²SCAN+rVV10's, and its conduction-band bottom 0.38 eV above r²SCAN+rVV10's, whose gap is 4.00 eV with the supercell's settings. These values leave out spin–orbit coupling, which narrows the ground state's gap by 0.75 eV. Unless it is said below, a deep level stays put while those edges move, so its depth changes by that edge's shift.", "The level (+1/−1) takes more than one electron at once (negative U), and there the charge 0 lies 0.20 eV higher.", "At a charge of +1, it has 6 O at 2.06 to 2.20 Å, where Bi had 5 O at 2.21 to 2.44 Å, and one O atom has moved 0.8 Å towards the defect's site. At a charge of −1, it has 7 O at 2.03 to 2.23 Å, where Bi had 5 O at 2.21 to 2.44 Å, and lies 0.3 Å off the site, and 2 O atoms have moved 1.2 to 1.3 Å off their sites.", "These energies put the crystal 27 meV per atom above its competing phases, which is within the functional's error, so the chemical potentials are those at which those phases coexist.", "At a charge of 0 the defect can capture an electron from the conduction-band bottom, which frees 2.47 eV. The atoms then move, by 6.2 amu^½ Å in mass-weighted distance, and give 1.17 eV to phonons, so the emission peaks at 1.30 eV. Of that relaxation, 0.27 eV is the correction for the cell's size, mostly for the ions' polarisation beyond it. The motion and its forces are only those within the cell. By the forces that set off that motion, the phonons' mean energy is 64 meV, and so the Huang–Rhys factor is 18. That makes the band 0.64 eV wide at half its height in the cold, and 0.70 eV at 300 K. The two states' parabolas cross 0.36 eV up, which is the classical barrier to capture without light. Any error in HSE06's gap passes into these energies. This capture is at the level (0/−1), 2.41 eV above the valence-band top and 2.47 eV below the conduction-band bottom. That isn't among the levels above, since the state at a charge of 0 misses being stable by 0.20 eV where it comes nearest. In that state, with one unpaired electron and 74% of the atoms' spin on one Se and one O, it has 7 O at 2.11 to 2.22 Å, where Bi had 5 O at 2.21 to 2.44 Å, and lies 0.4 Å off the site, and 2 O atoms have moved 0.9 to 1.2 Å towards the defect's site. Stiff modes rule the phonons' mean energy, and far softer ones the atoms' motion, so that Huang–Rhys factor can't be trusted. The electron is taken from its band's edge, though by this method it first traps itself in this crystal, by 1.64 eV, which would lower the zero-phonon line by as much. In our tests in GaN, this method's emission peaks were 0.15 to 0.9 eV too low.", "H₂ and O₂ are taken as no richer than at 1000 K and 1 bar, and all else is at 0 K. With the Fermi level less than 1.02 eV above the valence-band top, or less than 0.67 eV below the conduction-band bottom, its energy is below zero, so it would form until it had pushed the Fermi level back.", "The remaining notes are on the crystal's structure and ground state.", "The crystal's relaxation moved far from the starting structure."]}, "run_times": {"this_property": ["Our DFT code, r²SCAN single point (20 atoms, 30 k-points): 12 s on 4 vCPUs (Intel Xeon).", "Our DFT code, r²SCAN single point (20 atoms, 144 k-points): 11 s on 16 vCPUs (Intel Xeon).", "Our DFT code, r²SCAN single point with band energies, 2 runs (20 atoms, 30 k-points): 17 s (bands at 45 k-points) and 68 s (bands at 79 k-points) on 16 vCPUs (Intel Xeon).", "Our DFT code, r²SCAN single point with band energies, 2 runs (20 atoms): 22 s (30 k-points, bands at 15 k-points) and 26 s (72 k-points, bands at 4 k-points) on 4 vCPUs (Intel Xeon).", "Our DFT code, HSE06 single point with band energies (20 atoms, 30 k-points, bands at 4 k-points): 14 min on 16 vCPUs (Intel Xeon).", "Our DFT code, r²SCAN DFPT Γ-point phonons, permittivity and Born charges with their ground state (20 atoms, 30 k-points, 144-point k-mesh for the field's response in a reduced basis): 16 min on 16 vCPUs (Intel Xeon).", "pydefect, finite-size charge corrections, 10 runs: 2 to 3 s each on 4 vCPUs (Intel Xeon), summing to 25 s.", "Its runs, timed or not, include those on the perfect crystal, and any on an element, but not those behind its hull of competing phases."]}}